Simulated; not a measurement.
{"title": "H₂S breaking the last Si–O back bond of (*O)SiF₃, on α-cristobalite SiO₂(101) with 4.9 single silanols per nm² (after 2 HF)", "sort": "cleavage of the last back bond", "process": "chemical etching, by neutral molecules or atoms in a vacuum, with no ions, light or solvent", "equation": "(*O)SiF₃ + H₂S(g) → *OH + SiF₃(SH)(g)", "notation": "A star marks an atom that is bound to the rest of the solid, a dot a dangling bond, and (g) one molecule or atom in the gas.", "surface": "α-cristobalite SiO₂(101) with 4.9 single silanols per nm². On the reacting Si atom, F took the place of OH. The surface had already been through (*O)₃SiF + HF(g) → (*O)₂SiF₂ + *OH. Then came (*O)₂SiF₂ + HF(g) → (*O)SiF₃ + *OH. Each earlier step gave the lowest such product that a search found, whatever its barrier.", "molecules": ["H₂S, hydrogen sulfide"], "series": [{"series": "A molecule breaks one of a surface atom's bonds (the proton's relay: none; the surface: α-cristobalite SiO₂(101) with 4.9 single silanols per nm²; the site: 1; the bond: to *O (a back bond); the atom's end groups: F₃; the atom's bonds to the solid: 1; the earlier steps: 2 × HF)", "what_changes": "the etchant", "here": "H₂S"}, {"series": "A molecule breaks one of a surface atom's bonds (the etchant: H₂S; the proton's relay: none; the atom's end groups: F₃; the atom's bonds to the solid: 1; the earlier steps: 2 × HF; the kind of bond: one to the solid)", "what_changes": "the surface and its site", "here": "α-cristobalite SiO₂(101) with 4.9 single silanols per nm²; site 1; (*O)SiF₃; bond to *O (a back bond)"}, {"series": "A molecule breaks one of a surface atom's bonds (the etchant: H₂S; the proton's relay: none; the surface: α-cristobalite SiO₂(101) with 4.9 single silanols per nm²; the site: 1; the atom's end groups at first: F; the kind of bond: one to the solid; the earlier steps' gas: HF)", "what_changes": "the number of earlier steps on that atom", "here": "2, (*O)SiF₃, bond to *O (a back bond)"}], "method": {"slab": "The slab was cut from the bulk crystal, with two sheets of tetrahedra. Its lowest layers are held at the bulk's places, and their cut bonds are capped with H. Its top was annealed with the learned potential PET-MAD-S 1.6, and r²SCAN+rVV10 then chose among several forms. For this record DFT relaxed all but the 40 held atoms of the slab's 115 (Si₃₂H₁₇O₆₃F₃), in a periodic cell of 12.86 by 12.86 Å at 99° (1.63 nm²) that is 25 Å high. The cell's sides and the held atoms' places were set beforehand, with our DFT code, another plane-wave PAW code.", "dft": "Plane-wave PAW DFT in VASP 6.6.1, with a cutoff of 500 eV, the Γ point alone, Gaussian smearing of 0.01 eV and a dipole correction. Each gas is one molecule in a box, at the same cutoff. The PAW datasets are VASP's F_GW_new, H_GW, O_GW_new, S_h and Si, whose projectors are applied in real space on slabs. Structures were converged on r²SCAN+rVV10's own forces, to 0.03 eV/Å unless a doubt says otherwise, by our optimiser, in which a learned potential only chooses the next point. Each energy is then a single point from a fresh start, with its total moment held at a whole number. Where a closed shell on a slab had orbitals that polarise easily, or a narrow gap, a start with opposed moments was tried too, and a triplet if that won, if the gap was narrow or, in r²SCAN+rVV10, if one atom had filled and empty levels close together. A molecule with a small gap was tried at other total moments. Other methods began from r²SCAN+rVV10's moments, and on a slab kept an open shell's total. The lowest state is given, and that search can miss a lower one. The values in HSE06-D3(BJ), rev-vdW-DF2 and RPBE are such single points on r²SCAN+rVV10's structures, and not those methods' own minima or saddles. RPBE has no dispersion term, so can put a state that dispersion binds, as it does a large adsorbed molecule, far too high. Short launches in RPBE start each run, seed its spins, and print the charges of r²SCAN+rVV10's orbitals, which they then hold still. Their energies and forces, of which VASP can warn, aren't used. HSE06's exact exchange is on VASP's coarser grid (PRECFOCK = Fast), which by an estimate puts about 1% of such cases off by 0.02 to 0.05 eV, or over 10% of a small value.", "search": "Paths were searched with the potential PET-MAD (PET-MAD-S 1.6, learned from r²SCAN without spin), with D3(BJ) added. From 1 choice of reacting atoms it relaxed 179 poses with the bonds half made, tried to climb from 26 of them to saddles, and drove the bonds from 16 other starts, and found 42 paths, repeats included. 5 of the lowest paths were then tried in DFT. The record gives one that runs downhill from the gas if there is one, and otherwise the lowest, preferring those without side reactions. Each saddle has a negative curvature in DFT, and was followed down on both sides. A lower path, or another reaction altogether, may exist. Any barrier between the gas and the path's start wasn't searched for in DFT. Beside those counts, a second search from 40 new starts, with another learned potential, offered DFT two further paths. The path that is given came from it. The lowest product was also sought by a second search, from new starts.", "clusters": "A value “on a cluster” is the slab's in HSE06-D3(BJ), plus the named method's less HSE06-D3(BJ)'s on H5F3OSSi2, which is cut from each structure around the reacting atoms, with H on its 3 cut bonds. A gas is its own cluster. Those runs are PySCF's, all-electron and scalar-relativistic (X2C), with density fitting and no counterpoise correction. The functionals are in x2c-TZVPPall with added diffuse functions, and the VV10 and rVV10 terms are evaluated on densities that were converged without them. CCSD(T) is on restricted Hartree–Fock orbitals in x2c-TZVPPall, with a frozen core, and without the empty natural orbitals that MP2 and HSE06 hardly fill. MP2 adds those orbitals and the step to x2c-QZVPPall with diffuse functions, without extrapolating. Whatever the cluster leaves out, such as most of a molecule's binding by dispersion, stays the hybrid's. As a test of the cut, the change from r²SCAN+rVV10 to HSE06-D3(BJ) in the barrier differs by 0.04 eV between cluster and slab, or 2% of that value. In six steps of deposition, ωB97M-V's values on a cluster lay a mean 0.07 eV (6%) from its values on the whole slab in our DFT code, mostly binding more, and 0.19 eV (25%) for one adsorption.", "zero_point_terms": "They are harmonic, from the vibrations of 9 atoms at and around the reacting bonds, with all the others held. DFT's are from central differences of 0.03 Å, which soften the turning of an X–H, so that a free H₂'s or HF's reads up to about 200i cm⁻¹. "}, "known_errors": ["Where 17 saddles from the same search were set against experiments, mostly for small molecules on silicon and metals, r²SCAN+rVV10's energy from the gas was off by 0.38 eV on average (70% of their mean size), and too low in 16. Against seven measured activation energies of eliminations from silanes, halodisilanes and germanes in the gas, r²SCAN+rVV10 with zero-point terms was off by 0.18 eV on average (8%), and missed our mark on the changes between like reactions (0.28 eV off, or about 100% of their mean size). On those molecules ωB97M-V (7%) and CCSD(T) (5%) met our marks. The highest step of one atom's removal didn't predict the measured activation energies of eight whole etches of Si and SiO₂, and missed our mark. Three of those, all by halogens or their atoms, had a stage for which no path to a stable product was found, and the other five were off by 0.8 eV on average (about 80%). These checks, and any counts of repeated searches, are from calculations in our DFT code, another code. The quickest 26 of 28 steps that were searched afresh in both codes had the same sort of outcome, though in one a search found only a part of the path. Their r²SCAN+rVV10 barriers and other energies differed by a mean 0.018 eV (under 2%), and by at most 0.05 eV but for two reaction energies (0.13 and 0.28 eV), whose searches probably found different products. The other 2 weren't compared.", "In a random 44 steps with a whole barrier, a harder search from another seed moved that by a mean 0.04 eV (3%), and lowered no highest saddle by over 0.05 eV, but in two it found only a barrier 0.3 or 0.5 eV (5 or 48%) higher. Of eight with a partial or stray path, it lowered one by 1.05 eV (75% of those barriers' mean). Of 11 with no barrier, it gave a saddle in one. ", "Energies are electronic ones, extrapolated to no smearing, with no zero-point, thermal or entropy terms and no spin–orbit coupling. They hold for this slab and coverage, and the slab's size wasn't varied for this case.", "A surface that earlier steps prepared may not be in its lowest form. "], "reacting_bonds": {"mechanism_searched": "The reacting Si atom gains SH, and the O atom from which it parts gains H.", "site_and_mechanism": "directly", "bonds_to_form": ["Si81–S116", "O85–H117"], "bonds_to_break": ["S116–H117", "Si81–O85"]}, "outcome": "One saddle was found on the path.", "values": [{"quantity": "barrier", "definition": "The energy of the saddle less that of the adsorbed complex. The path itself starts 0.26 eV above the latter, and no barrier between those two was calculated.", "eV": {"r²SCAN+rVV10": 1.82, "CCSD(T) on a cluster": 2.22, "HSE06-D3(BJ)": 1.9, "rev-vdW-DF2": 1.77, "RPBE": 2.07, "ωB97M-V on a cluster": 2.06}, "agreement": "The slab's 3 methods with dispersion span 0.13 eV, or 7% of r²SCAN+rVV10's value.", "zero_point_term_to_add_eV": {"r²SCAN+rVV10": -0.06}}, {"quantity": "saddle's energy from the gas", "definition": "The energy of the saddle less that of the reactants apart. It's negative where the saddle lies below the gas's level.", "eV": {"r²SCAN+rVV10": 1.34, "CCSD(T) on a cluster": 1.74, "HSE06-D3(BJ)": 1.41, "rev-vdW-DF2": 1.29, "RPBE": 1.9, "ωB97M-V on a cluster": 1.57}, "agreement": "The slab's 3 methods with dispersion agree on the sign, and span 0.12 eV, or 9% of r²SCAN+rVV10's value. RPBE, without dispersion, has the same sign as r²SCAN+rVV10.", "zero_point_term_to_add_eV": {"r²SCAN+rVV10": 0.01}}, {"quantity": "reverse barrier", "definition": "The energy of the saddle less that of the path's end.", "eV": {"r²SCAN+rVV10": 1.09, "CCSD(T) on a cluster": 1.36, "HSE06-D3(BJ)": 1.2, "rev-vdW-DF2": 1.08, "RPBE": 1.45, "ωB97M-V on a cluster": 1.29}, "agreement": "The slab's 3 methods with dispersion span 0.12 eV, or 11% of r²SCAN+rVV10's value.", "zero_point_term_to_add_eV": {"r²SCAN+rVV10": -0.12}}, {"quantity": "adsorption energy", "definition": "The energy of the adsorbed complex less that of the reactants apart. It's negative where the gas binds, before it reacts. Only places near the reacting sites were searched.", "eV": {"r²SCAN+rVV10": -0.48, "CCSD(T) on a cluster": -0.48, "HSE06-D3(BJ)": -0.5, "rev-vdW-DF2": -0.48, "RPBE": -0.17, "ωB97M-V on a cluster": -0.49}, "agreement": "The slab's 3 methods with dispersion agree on the sign, and span 0.02 eV, or 4% of r²SCAN+rVV10's value. RPBE, without dispersion, has the same sign as r²SCAN+rVV10.", "zero_point_term_to_add_eV": {"r²SCAN+rVV10": 0.07}}, {"quantity": "reaction energy", "definition": "The energy of the products apart less that of the reactants apart. It's negative where the step releases energy. The surface after was relaxed from this path's end, and may not be in its lowest form.", "eV": {"r²SCAN+rVV10": 0.82, "CCSD(T) on a cluster": 0.94, "HSE06-D3(BJ)": 0.79, "rev-vdW-DF2": 0.7, "RPBE": 0.33, "ωB97M-V on a cluster": 0.87}, "agreement": "The slab's 3 methods with dispersion agree on the sign, and span 0.12 eV, or 15% of r²SCAN+rVV10's value. RPBE, without dispersion, has the same sign as r²SCAN+rVV10.", "zero_point_term_to_add_eV": {"r²SCAN+rVV10": 0.1}}, {"quantity": "reaction energy to the lowest product found", "definition": "The same equation's energy, to the lowest product of a separate search over sites and conformers, which a learned potential proposed and DFT relaxed. No path to that product was calculated. This case's series take this value. Its route or site: directly. In it O85 is bonded to H117 and Si61; H117 is bonded to O85.", "eV": {"r²SCAN+rVV10": 0.74, "HSE06-D3(BJ)": 0.72, "rev-vdW-DF2": 0.63, "RPBE": 0.28}, "agreement": "The slab's 3 methods with dispersion agree on the sign, and span 0.11 eV, or 15% of r²SCAN+rVV10's value. RPBE, without dispersion, has the same sign as r²SCAN+rVV10."}, {"quantity": "reaction energy before anything leaves", "definition": "The energy of the path's end less that of the reactants apart.", "eV": {"r²SCAN+rVV10": 0.25, "CCSD(T) on a cluster": 0.37, "HSE06-D3(BJ)": 0.21, "rev-vdW-DF2": 0.21, "RPBE": 0.45, "ωB97M-V on a cluster": 0.29}, "agreement": "The slab's 3 methods with dispersion agree on the sign, and span 0.04 eV, or 16% of r²SCAN+rVV10's value. RPBE, without dispersion, has the same sign as r²SCAN+rVV10.", "zero_point_term_to_add_eV": {"r²SCAN+rVV10": 0.13}}, {"quantity": "desorption energy of what leaves", "definition": "The energy of the products apart less that of the path's end. It includes the surface's relaxation afterwards, and no barrier to it was searched for.", "eV": {"r²SCAN+rVV10": 0.57, "CCSD(T) on a cluster": 0.57, "HSE06-D3(BJ)": 0.58, "rev-vdW-DF2": 0.5, "RPBE": -0.11, "ωB97M-V on a cluster": 0.58}, "agreement": "The slab's 3 methods with dispersion agree on the sign, and span 0.08 eV, or 14% of r²SCAN+rVV10's value. RPBE, without dispersion, has the opposite sign to r²SCAN+rVV10.", "zero_point_term_to_add_eV": {"r²SCAN+rVV10": -0.03}}], "rate_constants": {"about": "log₁₀ of rates in s⁻¹ over one saddle at one site, by harmonic transition-state theory. Each takes its method's energies, and r²SCAN+rVV10's quantum vibrations of the atoms that the zero-point terms cover, with those under 50 cm⁻¹ raised to that. The spread is that of the methods with dispersion. It isn't the whole error, since tunnelling, other paths, anharmonic motion and the other atoms' entropy are left out. None is given where a barrier is too low for the theory, or from a molecule that the method binds by under 3kT. They haven't been checked against measurements, and aren't rates of growth or etching.", "tables": [{"of": "From the gas over the saddle. It's for a free site and an ideal gas at 1 Torr, and holds while adsorbed molecules mostly desorb again. None is given where they would mostly fill the site.", "rates": [{"celsius": 25, "log10_per_second": {"r²SCAN+rVV10": -21.3, "CCSD(T) on a cluster": -28.0, "HSE06-D3(BJ)": -22.4, "rev-vdW-DF2": -20.4, "RPBE": -30.7, "ωB97M-V on a cluster": -25.2}, "spread_in_decades": 7.6}, {"celsius": 250, "log10_per_second": {"r²SCAN+rVV10": -11.6, "CCSD(T) on a cluster": -15.4, "HSE06-D3(BJ)": -12.2, "rev-vdW-DF2": -11.1, "RPBE": -17.0, "ωB97M-V on a cluster": -13.8}, "spread_in_decades": 4.3}, {"celsius": 600, "log10_per_second": {"r²SCAN+rVV10": -6.2, "CCSD(T) on a cluster": -8.5, "HSE06-D3(BJ)": -6.6, "rev-vdW-DF2": -5.9, "RPBE": -9.5, "ωB97M-V on a cluster": -7.6}, "spread_in_decades": 2.6}]}, {"of": "From the adsorbed complex over the saddle. The molecule can desorb instead, so this doesn't rank gases by how readily they react.", "rates": [{"celsius": 25, "log10_per_second": {"r²SCAN+rVV10": -18.4, "CCSD(T) on a cluster": -25.1, "HSE06-D3(BJ)": -19.8, "rev-vdW-DF2": -17.5, "RPBE": -22.6, "ωB97M-V on a cluster": -22.5}, "spread_in_decades": 7.6}, {"celsius": 250, "log10_per_second": {"r²SCAN+rVV10": -5.7, "CCSD(T) on a cluster": -9.6, "HSE06-D3(BJ)": -6.5, "rev-vdW-DF2": -5.2, "RPBE": null, "ωB97M-V on a cluster": -8.1}, "spread_in_decades": 4.4}, {"celsius": 600, "log10_per_second": {"r²SCAN+rVV10": 1.0, "CCSD(T) on a cluster": -1.3, "HSE06-D3(BJ)": 0.5, "rev-vdW-DF2": 1.3, "RPBE": null, "ωB97M-V on a cluster": -0.4}, "spread_in_decades": 2.6}]}, {"of": "Backwards from the path's end over the saddle. The molecule can desorb instead, so this doesn't rank gases by how readily they react.", "rates": [{"celsius": 25, "log10_per_second": {"r²SCAN+rVV10": -4.5, "CCSD(T) on a cluster": -9.1, "HSE06-D3(BJ)": -6.4, "rev-vdW-DF2": -4.4, "RPBE": null, "ωB97M-V on a cluster": -7.9}, "spread_in_decades": 4.7}, {"celsius": 250, "log10_per_second": {"r²SCAN+rVV10": 2.5, "CCSD(T) on a cluster": -0.1, "HSE06-D3(BJ)": 1.4, "rev-vdW-DF2": 2.5, "RPBE": null, "ωB97M-V on a cluster": 0.6}, "spread_in_decades": 2.6}, {"celsius": 600, "log10_per_second": {"r²SCAN+rVV10": 6.3, "CCSD(T) on a cluster": 4.7, "HSE06-D3(BJ)": 5.6, "rev-vdW-DF2": 6.3, "RPBE": null, "ωB97M-V on a cluster": 5.1}, "spread_in_decades": 1.6}]}]}, "states": {"about": "All of these are r²SCAN+rVV10's, unless a key names another method. An atom's number is its place in the cell, and a bonded neighbour is any atom within about 1.3 times the sum of the covalent radii, which at a saddle can be a mere contact. Energies count from the surface before the step, with any arriving gas far away. An imaginary wavenumber is from DFT's curvature along a direction that the optimiser's model gave, so its size is roughly a lower limit. Stiff vibrations are the harmonic ones above 1300 cm⁻¹, of the atoms around the reacting bonds alone. A slab's gap and edges are those of the whole thin slab at its k-points, surface states and underside included, so they aren't the material's own. Where a molecule has no bound empty level, its LUMO is a state of its box. The dipole is the whole cell's, and is positive where its positive end is on top. Bader's charges are from VASP's smooth valence density, in basins that critic2 found, and in tests lay up to 0.23 e from those of our DFT code (about 6% of Si's, and 10% of H's). ", "in_order": [{"state": "the surface before the step", "is": "a minimum", "lengths_Å": {"Si81–O85": 1.59}, "bonded_neighbours_Å": {"Si81": "F111 1.57, F114 1.57, F112 1.57, O85 1.59", "O85": "Si81 1.59, Si61 1.62"}, "bader_charges_e": {"Si81": 3.28, "O85": -1.62}, "gap_eV": {"r²SCAN+rVV10": 6.63, "HSE06-D3(BJ)": 7.73}, "band_edges_from_the_vacuum_eV": {"r²SCAN+rVV10": {"highest_filled": -8.26, "lowest_empty": -1.62}, "HSE06-D3(BJ)": {"highest_filled": -9.2, "lowest_empty": -1.47}}, "dipole_e_Å": -0.17, "angles_deg": {"Si81–O85–Si61": 147}}, {"state": "the arriving gas", "is": "a molecule of H₂S", "lengths_Å": {"S116–H117": 1.34}, "stiff_vibrations_per_cm": [2692, 2705], "bonded_neighbours_Å": {"S116": "H117 1.34, H118 1.34", "H117": "S116 1.34"}, "bader_charges_e": {"S116": 0.12, "H117": -0.06}, "homo_lumo_gap_eV": {"r²SCAN+rVV10": 6.15, "HSE06-D3(BJ)": 6.45}}, {"state": "the adsorbed complex", "is": "a minimum off the path, the lowest that was found with the gas whole, which may lie at another site", "energy_eV": -0.48, "lengths_Å": {"S116–H117": 1.35, "S116–H102": 2.25, "H117–O97": 2.15}, "stiff_vibrations_per_cm": [2596, 2694], "bonded_neighbours_Å": {"O97": "H101 0.97, Si73 1.63", "H102": "O98 0.98", "S116": "H118 1.34, H117 1.35", "H117": "S116 1.35"}, "bader_charges_e": {"O97": -1.48, "H102": 0.68, "S116": 0.05, "H117": 0.01, "sum over the atoms from the gas": 0.05}, "gap_eV": {"r²SCAN+rVV10": 5.4, "HSE06-D3(BJ)": 6.17}, "dipole_e_Å": -0.2}, {"state": "the path's start", "is": "a minimum", "energy_eV": -0.22, "lengths_Å": {"Si81–S116": 4.3, "O85–H117": 4.0, "S116–H117": 1.34, "Si81–O85": 1.59}}, {"state": "the saddle", "is": "a saddle", "energy_eV": 1.34, "lengths_Å": {"Si81–S116": 2.33, "O85–H117": 1.18, "S116–H117": 1.7, "Si81–O85": 1.8}, "angles_deg": {"H117–S116–Si81": 61, "O85–Si81–S116": 79, "S116–H117–O85": 133, "Si81–O85–H117": 87}, "imaginary_wavenumber_per_cm": 867, "stiff_vibrations_per_cm": [1598, 2667], "bonded_neighbours_Å": {"Si81": "F111 1.59, F112 1.60, F114 1.63, O85 1.80, S116 2.33", "O85": "H117 1.18, Si61 1.68, Si81 1.80", "S116": "H118 1.34, H117 1.70, Si81 2.33", "H117": "O85 1.18, S116 1.70"}, "bader_charges_e": {"Si81": 3.2, "O85": -1.53, "S116": -0.46, "H117": 0.52}, "gap_eV": {"r²SCAN+rVV10": 5.75, "HSE06-D3(BJ)": 6.54}, "dipole_e_Å": -0.34}, {"state": "the path's end", "is": "a minimum", "energy_eV": 0.25, "lengths_Å": {"Si81–S116": 2.07, "O85–H117": 0.98, "S116–H117": 3.14, "Si81–O85": 3.75}, "stiff_vibrations_per_cm": [2610, 3540], "bonded_neighbours_Å": {"Si81": "F111 1.57, F114 1.58, F112 1.59, S116 2.07", "O85": "H117 0.98, Si61 1.62", "S116": "H118 1.35, Si81 2.07", "H117": "O85 0.98"}, "bader_charges_e": {"Si81": 3.13, "O85": -1.49, "S116": -0.67, "H117": 0.69}, "gap_eV": {"r²SCAN+rVV10": 5.81, "HSE06-D3(BJ)": 6.59}, "dipole_e_Å": -0.22}, {"state": "the surface after the step", "is": "a minimum", "lengths_Å": {"O85–H117": 0.98}, "stiff_vibrations_per_cm": [3485], "bonded_neighbours_Å": {"O85": "H117 0.98, Si61 1.62", "H117": "O85 0.98"}, "bader_charges_e": {"O85": -1.51, "H117": 0.72}, "gap_eV": {"r²SCAN+rVV10": 6.62, "HSE06-D3(BJ)": 7.68}, "band_edges_from_the_vacuum_eV": {"r²SCAN+rVV10": {"highest_filled": -8.05, "lowest_empty": -1.43}, "HSE06-D3(BJ)": {"highest_filled": -8.99, "lowest_empty": -1.31}}, "dipole_e_Å": -0.05}, {"state": "the leaving gas", "is": "a molecule of SiHSF₃", "lengths_Å": {"Si81–S116": 2.09}, "stiff_vibrations_per_cm": [2667], "bonded_neighbours_Å": {"Si81": "F111 1.57, F114 1.57, F112 1.57, S116 2.09", "S116": "H118 1.34, Si81 2.09"}, "bader_charges_e": {"Si81": 3.14, "S116": -0.62}, "homo_lumo_gap_eV": {"r²SCAN+rVV10": 6.65, "HSE06-D3(BJ)": 7.2}}]}, "structures": {"about": "Positions in Å of the reacting groups and the atoms that hold them, with the vacuum along +z. The minima and saddles are r²SCAN+rVV10's. The slab is periodic in its plane, so two bonded atoms may be printed a cell apart.", "the path's start": "Si61 7.47 14.18 11.83; Si81 6.22 13.56 14.49; O85 6.48 13.48 12.92; F111 7.49 13.12 15.30; F112 5.04 12.62 14.91; F114 5.87 15.03 14.93; S116 6.50 9.60 16.13; H117 7.25 10.46 15.42; H118 5.56 10.53 16.38", "the saddle": "Si61 7.43 14.20 11.89; Si81 5.79 13.90 14.69; O85 6.44 13.51 13.07; F111 6.96 14.03 15.75; F112 4.29 13.87 15.24; F114 5.72 15.48 14.31; S116 5.91 11.58 14.80; H117 6.42 12.37 13.39; H118 4.67 11.34 14.36", "the path's end": "Si61 7.37 14.09 11.88; Si81 4.10 13.10 15.87; O85 6.26 13.39 12.83; F111 4.54 13.17 17.38; F112 2.53 13.33 15.84; F114 4.70 14.36 15.14; S116 4.64 11.23 15.14; H117 6.07 12.46 12.63; H118 4.08 11.50 13.94"}, "run_times": ["search for the lowest product with the learned potential PET-MAD and D3(BJ), 3 runs (113 to 118 atoms): 474 to 752 s each on 16 vCPUs (AMD EPYC).", "relaxations with the learned potential PET-MAD and D3(BJ) (115 atoms): 637 s on 8 vCPUs (AMD EPYC).", "search for the step's paths with the learned potential PET-MAD and D3(BJ) (118 atoms): 2,887 s on 16 vCPUs (AMD EPYC).", "starts for a second search with the learned potential PET-MAD and D3(BJ) (118 atoms): 441 s on 8 vCPUs (AMD EPYC).", "searches for saddles and their ends with a learned potential, and not DFT (118 atoms): 80 s on one shared H100.", "single points on a second search's paths with the learned potential PET-MAD and D3(BJ) (118 atoms): 332 s on 4 vCPUs (AMD EPYC).", "first guesses at the step's saddles with the learned potential PET-MAD and D3(BJ) (118 atoms): 522 s on 16 vCPUs (AMD EPYC).", "relaxations with a learned potential, and not DFT (112 atoms): 29 s on one shared H100.", "checks of the proposed structures with the learned potential PET-MAD and D3(BJ) (118 atoms): 44 s on 8 vCPUs (AMD EPYC).", "single points of a molecule or a capped cluster in HSE06-D3(BJ), ωB97M-V, r²SCAN+rVV10, in a triple-zeta basis, in PySCF, 7 runs (3 to 12 atoms): 10 to 78 s each on 8 vCPUs (AMD EPYC, Intel Xeon).", "CCSD(T) of a molecule or a capped cluster in a triple-zeta basis, with MP2 in a quadruple-zeta one, in PySCF, 4 runs (3 to 9 atoms): 8 to 97 s each on 8 vCPUs (AMD EPYC, Intel Xeon).", "CCSD(T) of a molecule or a capped cluster in a triple-zeta basis, with MP2 in a quadruple-zeta one, in PySCF, 3 runs (12 atoms): 185 to 212 s each on 16 vCPUs (Intel Xeon)."]}